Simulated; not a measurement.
{"material": "amorphous Y₀.₉Ti₀.₁O₁.₅₅ on GaN", "family": "amorphous insulators on GaN and silicon carbide", "design": {"channel": "GaN", "host": "Y", "guest": "Ti", "share": 0.1, "nitrogen": 0}, "what": "one cell of amorphous Y₀.₉Ti₀.₁O₁.₅₅", "formula": "Ti4Y36O62", "method": "Quenched from the melt with the learned potential PET-MAD, which also gave the vibrations, and relaxed with its cell in r²SCAN (our DFT code). The gap with vibrations is from one snapshot, so its difference from the gap at rest is noisy. A gap is at Γ. It passes over one filled level for every 20 anions, and up to as many empty ones that are spread over fewer than ten atoms. The optical permittivity is from r²SCAN in VASP.", "check_against_measurements": {"summary": "Barriers for holes were compared with 18 photoemission values from three groups, mostly of simple oxides on GaN. A change of insulator within one group's values was 0.63 eV off, against 1.03 eV for predicting no change, but among the metal oxides alone it was hardly better than predicting no change. Barriers for electrons failed the same check (1.6 eV off, no better than no change), and oxynitrides, the interface's own dipole and the other properties are unchecked.", "properties": {"barrier for holes": {"bar": "missed, with an error in a change of 0.63 eV, where 0.5 was allowed and predicting no change gives 1.03", "least_change_taken_as_resolved": "0.65 eV"}}, "failed": {"barrier for electrons": "an error in a change of 1.63 eV, against a bar of 0.50 and 1.60 for predicting no change"}}, "known_limit": "Against 12 measured cases on GaN and SiC, ten of this method's conduction edges were within about 0.8 eV, as often high as low. MgO's was about 3 eV too low, and that of an oxide of Al and Ti 1.5 eV too high. So a change in the barrier for electrons between insulators was no better than predicting none.", "caveats": ["By our own rule, a cell is partly crystallised if its cations' strongest Bragg peak is over half a perfect crystal's. Glassy ones have 0.15 to 0.4 of it, and some lie between.", "The hybrid's gaps of these glasses can miss those of real films by about 2 eV either way. Silica's is 9.9 eV against a measured 8.9 (Afanas'ev and Stesmans, 2000), and MgO's barriers on GaN are 2.3 eV for holes and 0.1 for electrons, against a measured 1.2 and 2.8 (Supardan and colleagues, 2019)."], "quench_ps": 13.8, "partly_crystallised": true, "density_g_cm3": 4.951, "optical_permittivity_zz": 3.902, "gap_ev": {"r2scan": 4.126, "hse06": 5.349, "dielectric_dependent_pbe0": 5.782, "dielectric_dependent_pbe0_with_vibrations": 5.172}, "cations": {"Ti": {"anions_around": 4.75, "median_bond_angstrom": 1.872}, "Y": {"anions_around": 6.389, "median_bond_angstrom": 2.292}}, "largest_force_left_ev_angstrom": 0.108, "structure_from_learned_potential": {"lattice_angstrom": [[11.435, 0.0, 0.0], [0.0, 11.435, 0.0], [0.0, 0.0, 11.435]], "sites_fractional": [["Ti", 0.1056, 0.8031, 0.9743], ["Y", 0.2328, 0.5263, 0.6453], ["O", 0.8667, 0.1841, 0.6], ["Y", 0.5586, 0.3782, 0.6229], ["Y", 0.2546, 0.0299, 0.4624], ["O", 0.367, 0.3304, 0.6376], ["O", 0.1941, 0.4184, 0.2834], ["Y", 0.1536, 0.2549, 0.1905], ["O", 0.5858, 0.5565, 0.5575], ["O", 0.3979, 0.0335, 0.3176], ["Ti", 0.5555, 0.3887, 0.3016], ["O", 0.3077, 0.5201, 0.4656], ["O", 0.7112, 0.0106, 0.4865], ["Y", 0.2432, 0.0425, 0.9781], ["Y", 0.9279, 0.6506, 0.1778], ["Y", 0.0368, 0.2051, 0.512], ["Y", 0.3647, 0.8428, 0.6904], ["Y", 0.4438, 0.6532, 0.4585], ["O", 0.7652, 0.7115, 0.5318], ["O", 0.8289, 0.9447, 0.213], ["Y", 0.3359, 0.8714, 0.2156], ["O", 0.8893, 0.5169, 0.0464], ["O", 0.9495, 0.7677, 0.0063], ["O", 0.7616, 0.6838, 0.8031], ["O", 0.5501, 0.822, 0.3108], ["Y", 0.7458, 0.5365, 0.4277], ["O", 0.1209, 0.3716, 0.5448], ["O", 0.1326, 0.0836, 0.6076], ["Ti", 0.5191, 0.4283, 0.0303], ["O", 0.8171, 0.0558, 0.8599], ["Y", 0.8379, 0.3564, 0.1485], ["Y", 0.3429, 0.6506, 0.9275], ["O", 0.4919, 0.3339, 0.1693], ["Y", 0.8493, 0.3667, 0.678], ["Y", 0.4672, 0.1338, 0.1632], ["O", 0.3058, 0.7215, 0.3353], ["O", 0.0924, 0.3419, 0.0236], ["O", 0.8238, 0.1608, 0.087], ["O", 0.9043, 0.479, 0.2865], ["Y", 0.092, 0.9309, 0.7145], ["Y", 0.3922, 0.1534, 0.7244], ["O", 0.9355, 0.1742, 0.3441], ["O", 0.2363, 0.1826, 0.844], ["O", 0.893, 0.4995, 0.5382], ["Y", 0.6119, 0.7163, 0.6883], ["O", 0.5069, 0.8153, 0.557], ["O", 0.8701, 0.2975, 0.8702], ["O", 0.3625, 0.4861, 0.0473], ["O", 0.0655, 0.9702, 0.9011], ["O", 0.3005, 0.2036, 0.0872], ["Y", 0.0042, 0.0045, 0.259], ["O", 0.1751, 0.9322, 0.3207], ["Y", 0.9659, 0.1479, 0.946], ["Y", 0.5307, 0.9665, 0.4373], ["O", 0.6844, 0.375, 0.0334], ["O", 0.7078, 0.3474, 0.2913], ["Y", 0.8187, 0.8559, 0.8825], ["O", 0.3703, 0.6508, 0.6585], ["O", 0.7149, 0.3457, 0.5235], ["Y", 0.1326, 0.7716, 0.423], ["O", 0.1829, 0.8761, 0.0855], ["O", 0.1855, 0.1886, 0.3783], ["O", 0.223, 0.4965, 0.8387], ["O", 0.6434, 0.0908, 0.2569], ["O", 0.5484, 0.5491, 0.3038], ["O", 0.0876, 0.6354, 0.5591], ["O", 0.5845, 0.5752, 0.0024], ["Y", 0.9124, 0.6645, 0.6512], ["Y", 0.2803, 0.3366, 0.9366], ["Y", 0.7794, 0.8399, 0.3862], ["Y", 0.5927, 0.7119, 0.1618], ["O", 0.2139, 0.8656, 0.5737], ["O", 0.0713, 0.1028, 0.1072], ["O", 0.7635, 0.6837, 0.2674], ["O", 0.4035, 0.9793, 0.0701], ["O", 0.6564, 0.8995, 0.768], ["O", 0.4819, 0.3287, 0.9122], ["O", 0.399, 0.7174, 0.1069], ["O", 0.6021, 0.0977, 0.0194], ["O", 0.0847, 0.6423, 0.2843], ["Y", 0.2568, 0.5861, 0.2022], ["Y", 0.6823, 0.2321, 0.8998], ["Ti", 0.7246, 0.0358, 0.1293], ["Y", 0.7565, 0.5221, 0.9044], ["O", 0.678, 0.8716, 0.0458], ["O", 0.1989, 0.7854, 0.8371], ["O", 0.9249, 0.8523, 0.7127], ["O", 0.6839, 0.4104, 0.7679], ["O", 0.4077, 0.0365, 0.5758], ["O", 0.9618, 0.8567, 0.3919], ["Y", 0.5296, 0.9276, 0.9258], ["Y", 0.7389, 0.0477, 0.6799], ["O", 0.4749, 0.7596, 0.8398], ["O", 0.153, 0.6434, 0.0305], ["Y", 0.0491, 0.5026, 0.9312], ["Y", 0.7574, 0.1917, 0.4132], ["Y", 0.0487, 0.4972, 0.4134], ["Y", 0.2973, 0.3373, 0.4489], ["O", 0.3729, 0.9891, 0.8253], ["O", 0.5959, 0.1733, 0.7277], ["O", 0.4895, 0.3101, 0.4197], ["O", 0.9336, 0.5204, 0.7827]]}, "structure_after_r2scan": {"lattice_angstrom": [[11.448, -0.277, 0.131], [-0.277, 11.907, -0.047], [0.131, -0.047, 10.795]], "sites_fractional": [["Ti", 0.1181, 0.7634, 0.964], ["Y", 0.1703, 0.5932, 0.7002], ["O", 0.8598, 0.1925, 0.5775], ["Y", 0.5638, 0.3893, 0.6605], ["Y", 0.2487, 0.0363, 0.4524], ["O", 0.3638, 0.2865, 0.6794], ["O", 0.2079, 0.4195, 0.2943], ["Y", 0.2102, 0.2605, 0.1824], ["O", 0.571, 0.5635, 0.5896], ["O", 0.4014, 0.0215, 0.3167], ["Ti", 0.5077, 0.4065, 0.3128], ["O", 0.2496, 0.5198, 0.5261], ["O", 0.7175, 0.992, 0.4809], ["Y", 0.2529, 0.025, 0.9777], ["Y", 0.9281, 0.6459, 0.1958], ["Y", 0.0042, 0.1882, 0.4427], ["Y", 0.3556, 0.8502, 0.6985], ["Y", 0.4097, 0.633, 0.4987], ["O", 0.7606, 0.73, 0.5285], ["O", 0.8366, 0.982, 0.1927], ["Y", 0.3487, 0.8595, 0.2156], ["O", 0.89, 0.5089, 0.0551], ["O", 0.9658, 0.7624, 0.031], ["O", 0.7701, 0.6938, 0.8098], ["O", 0.5694, 0.8337, 0.2911], ["Y", 0.7394, 0.5437, 0.4444], ["O", 0.0556, 0.3464, 0.5332], ["O", 0.0664, 0.0578, 0.5505], ["Ti", 0.5137, 0.4021, 0.0146], ["O", 0.8449, 0.0801, 0.8555], ["Y", 0.8151, 0.372, 0.1833], ["Y", 0.3882, 0.6278, 0.9181], ["O", 0.469, 0.3226, 0.1747], ["Y", 0.8797, 0.3687, 0.6578], ["Y", 0.4821, 0.1257, 0.1609], ["O", 0.3067, 0.7217, 0.3552], ["O", 0.1224, 0.3154, 0.0177], ["O", 0.8444, 0.2119, 0.0736], ["O", 0.8992, 0.49, 0.3123], ["Y", 0.0886, 0.9655, 0.7214], ["Y", 0.4523, 0.1342, 0.7234], ["O", 0.8448, 0.2111, 0.3115], ["O", 0.1765, 0.1315, 0.8325], ["O", 0.8871, 0.5266, 0.5573], ["Y", 0.6241, 0.7426, 0.6907], ["O", 0.4907, 0.8039, 0.5589], ["O", 0.922, 0.316, 0.8535], ["O", 0.3588, 0.4562, 0.0194], ["O", 0.0326, 0.9612, 0.9417], ["O", 0.3291, 0.184, 0.0451], ["Y", 0.0307, 0.9359, 0.1648], ["O", 0.1783, 0.93, 0.302], ["Y", 0.0037, 0.1603, 0.9519], ["Y", 0.5327, 0.9551, 0.4382], ["O", 0.677, 0.374, 0.0371], ["O", 0.6633, 0.4097, 0.3051], ["Y", 0.8386, 0.8707, 0.9083], ["O", 0.3465, 0.6578, 0.7058], ["O", 0.7111, 0.3694, 0.5382], ["Y", 0.1283, 0.7802, 0.4096], ["O", 0.1975, 0.8536, 0.0722], ["O", 0.2008, 0.2015, 0.3855], ["O", 0.1914, 0.4395, 0.7977], ["O", 0.6306, 0.1209, 0.2908], ["O", 0.4663, 0.5527, 0.3013], ["O", 0.0699, 0.6647, 0.5508], ["O", 0.5671, 0.5557, 0.9757], ["Y", 0.9064, 0.6902, 0.6574], ["Y", 0.2798, 0.3053, 0.8775], ["Y", 0.7717, 0.8387, 0.3595], ["Y", 0.5904, 0.6983, 0.1567], ["O", 0.2078, 0.8838, 0.5742], ["O", 0.0984, 0.1073, 0.1305], ["O", 0.7457, 0.6661, 0.268], ["O", 0.4186, 0.9709, 0.0725], ["O", 0.6775, 0.9126, 0.7763], ["O", 0.4968, 0.313, 0.879], ["O", 0.4021, 0.7055, 0.1028], ["O", 0.6427, 0.098, 0.0423], ["O", 0.1024, 0.6313, 0.2724], ["Y", 0.2758, 0.5764, 0.2076], ["Y", 0.7314, 0.2337, 0.8978], ["Ti", 0.7617, 0.1091, 0.179], ["Y", 0.7584, 0.5357, 0.9118], ["O", 0.6827, 0.8171, 0.0313], ["O", 0.1709, 0.8028, 0.8077], ["O", 0.9184, 0.8807, 0.7099], ["O", 0.7179, 0.4061, 0.7819], ["O", 0.4085, 0.0295, 0.5733], ["O", 0.9548, 0.8107, 0.3123], ["Y", 0.5564, 0.9213, 0.9412], ["Y", 0.7932, 0.0282, 0.6692], ["O", 0.487, 0.774, 0.8421], ["O", 0.1804, 0.6257, 0.9842], ["Y", 0.0415, 0.4562, 0.9314], ["Y", 0.7075, 0.203, 0.4601], ["Y", 0.0559, 0.5058, 0.4264], ["Y", 0.2619, 0.3408, 0.5163], ["O", 0.3918, 0.9914, 0.8317], ["O", 0.6366, 0.1713, 0.6938], ["O", 0.4598, 0.3468, 0.4586], ["O", 0.9809, 0.5699, 0.7912]]}, "run_times": ["r²SCAN and HSE06 on the channel's crystal in our DFT code (4 atoms): 11 s on 16 vCPUs (Intel Xeon).", "melt, quench and vibrations of the glass with PET-MAD, 6 runs (102 atoms): 833 to 969 s each on 4 vCPUs (Intel Xeon).", "r²SCAN relaxation of the glass in our DFT code, 6 runs (102 atoms): 126 to 508 s each on 16 vCPUs (AMD EPYC, Intel Xeon).", "levels of the glass in our DFT code, once with HSE06 and twice with dielectric-dependent PBE0, 6 runs (102 atoms): 222 to 388 s each on 16 vCPUs (AMD EPYC, Intel Xeon).", "melt and quench of the insulator on the channel with PET-MAD, 10 runs (279 atoms): 524 to 1,206 s each on 16 vCPUs (AMD EPYC, Intel Xeon).", "r²SCAN relaxation of the stack in our DFT code, 10 runs (369 atoms): 256 to 1,077 s each on 16 vCPUs (AMD EPYC, Intel Xeon)."]}